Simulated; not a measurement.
{"formula": "Sc2Ti4Si3N3", "space_group": "C2/c", "property": "electric field gradients and quadrupole couplings", "method": {"name": "r²SCAN", "program": "dft", "known_error": "In our tests on 74 crystals, 83 quadrupole couplings of various elements lay typically 10% from the measured ones, and within 25% four times in five, though small ones can be far off."}, "notes": ["The gradients are for atoms at rest. Vzz is the tensor's principal value of largest size. A coupling is the size of eQVzz/h, for the isotope's tabulated quadrupole moment Q (Stone, IAEA, INDC(NDS)-0833, 2021). A site's number counts its element's sites in the structure's order."], "caution": "Some of these results are doubtful; see the notes after them.", "structure": {"cell": {"a": 9.176, "b": 5.296, "c": 13.265, "beta": 103.67}, "sites": [["Sc", "8f", 0.045, 0.0814, 0.8945], ["Ti", "8f", 0.1121, 0.4125, 0.0852], ["Ti", "8f", 0.223, 0.4188, 0.415], ["Si", "4e", 0, 0.485, 0.25], ["Si", "8f", 0.2152, 0.131, 0.251], ["N", "4c", 0.25, 0.25, 0], ["N", "8f", 0.0839, 0.2512, 0.4999]], "relaxed_in": "r²SCAN", "starting_structure": "a calculated one from the Open Quantum Materials Database"}, "values": {"sites": {"Sc": {"Vzz_1e21_V_per_m2": 0.19, "asymmetry": 0.71, "Vzz_axis": "at 34° to its shortest bond (to N)", "isotope": "45Sc", "quadrupole_coupling_size_MHz": 1.01, "highest_NQR_line_MHz": 0.204}, "Ti1": {"Vzz_1e21_V_per_m2": -0.6, "asymmetry": 0.88, "isotope": "49Ti", "quadrupole_coupling_size_MHz": 3.61, "highest_NQR_line_MHz": 0.709}, "Ti2": {"Vzz_1e21_V_per_m2": 0.59, "asymmetry": 0.93, "isotope": "49Ti", "quadrupole_coupling_size_MHz": 3.53, "highest_NQR_line_MHz": 0.686}, "Si1": {"Vzz_1e21_V_per_m2": -7.15, "asymmetry": 0.05}, "Si2": {"Vzz_1e21_V_per_m2": -7.15, "asymmetry": 0.05}, "N1": {"Vzz_1e21_V_per_m2": 0.48, "asymmetry": 0.53, "isotope": "14N", "quadrupole_coupling_size_MHz": 0.235, "highest_NQR_line_MHz": 0.207}, "N2": {"Vzz_1e21_V_per_m2": -0.31, "asymmetry": 1.0, "isotope": "14N", "quadrupole_coupling_size_MHz": 0.155, "highest_NQR_line_MHz": 0.155}}}, "ground_state": {"method": "r²SCAN", "program": "dft", "energy_above_hull_meV_per_atom": 111, "magnetic_order": "none"}, "notes_on_the_results": {"notes": ["At Ti1, Ti2, Si1, Si2, N1 and N2, a coarser mesh of k-points may change the gradient by up to a quarter, or by 0.04 × 10²¹ V/m² where it is small.", "Where the asymmetry is near 1, Vzz's sign and axis say little."]}, "run_times": {"this_property": ["r²SCAN single point with electric field gradients, 2 runs (24 atoms): 25 s (300 k-points) and 44 s (676 k-points) on 16 vCPUs (Intel Xeon)."]}}